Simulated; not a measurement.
{"formula": "Zr6TaRh5", "space_group": "Immm", "property": "electric field gradients and quadrupole couplings", "method": {"name": "r²SCAN", "program": "dft", "known_error": "In our tests on 74 crystals, 83 quadrupole couplings of various elements lay typically 10% from the measured ones, and within 25% four times in five, though small ones can be far off."}, "notes": ["The gradients are for atoms at rest. Vzz is the tensor's principal value of largest size. A coupling is the size of eQVzz/h, for the isotope's tabulated quadrupole moment Q (Stone, IAEA, INDC(NDS)-0833, 2021). A site's number counts its element's sites in the structure's order.", "Spin–orbit coupling is left out, which can move the gradients at and beside Ta. In our tests it moved some heavy elements' by next to nothing, and Bi's in Bi₂Se₃ by over half."], "caution": "Some of these results are doubtful; see the notes after them.", "values": {"sites": {"Zr1": {"Vzz_1e21_V_per_m2": 1.39, "asymmetry": 0.94, "isotope": "91Zr", "quadrupole_coupling_size_MHz": 5.93, "highest_NQR_line_MHz": 1.58}, "Zr2": {"Vzz_1e21_V_per_m2": -1.1, "asymmetry": 0.85, "isotope": "91Zr", "quadrupole_coupling_size_MHz": 4.7, "highest_NQR_line_MHz": 1.27}, "Ta": {"Vzz_1e21_V_per_m2": 1.12, "asymmetry": 0.6, "Vzz_axis": "along a", "isotope": "181Ta", "quadrupole_coupling_size_MHz": 86.1, "highest_NQR_line_MHz": 17.8}, "Rh1": {"Vzz_1e21_V_per_m2": -7.8, "asymmetry": 0.03}, "Rh2": {"Vzz_1e21_V_per_m2": 3.57, "asymmetry": 0.38}, "Rh3": {"Vzz_1e21_V_per_m2": 0.4, "asymmetry": 0.56}}}, "structure": {"cell": {"a": 4.64, "b": 6.691, "c": 13.869}, "sites": [["Zr", "4g", 0, 0.2522, 0], ["Zr", "8l", 0, 0.2492, 0.3325], ["Ta", "2b", 0, 0.5, 0.5], ["Rh", "2c", 0.5, 0.5, 0], ["Rh", "4i", 0, 0, 0.1677], ["Rh", "4j", 0.5, 0, 0.3309]], "relaxed_in": "r²SCAN", "starting_structure": "a guess, made by putting other elements into a known structure and scaling its cell"}, "ground_state": {"method": "r²SCAN", "program": "dft", "energy_above_hull_meV_per_atom": 75, "magnetic_order": "none"}, "notes_on_the_results": {"notes": ["At Ta, a coarser mesh of k-points changes the gradient by 12%.", "By Löwdin's projections, Ta's d orbitals hold 4.43 electrons, and dxy + dx²−y² − (dxz + dyz)/2 − dz² is 0.00, with z along the axis of Vzz. These counts move charge from anions to cations, so they compare only between sites with like neighbours, and to about 0.03 electron. A positive imbalance makes Vzz more positive, but uneven p orbitals, which aren't counted, often outweigh it.", "At Zr1, Zr2, Rh1, Rh2 and Rh3, a coarser mesh of k-points may change the gradient by up to a quarter, or by 0.04 × 10²¹ V/m² where it is small.", "Where the asymmetry is near 1, Vzz's sign and axis say little."]}, "run_times": {"this_property": ["r²SCAN single point with electric field gradients, 2 runs (12 atoms): 13 s (432 k-points) and 18 s (960 k-points) on 16 vCPUs.", "r²SCAN single point (12 atoms, 432 k-points): 20 s on 16 vCPUs (AMD EPYC).", "Together these used 14 vCPU-minutes."]}}